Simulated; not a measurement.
{"formula": "La6SbS5", "space_group": "C2/m", "property": "plasma frequency and Fermi velocity", "method": {"name": "r²SCAN+rVV10", "program": "The DFT code and BoltzTraP2 26.3.1", "known_error": "In our tests on 28 metals, its plasma frequencies missed the measured ones by 13% in the median and were mostly too high, most of all in the magnets Fe and FeSn, at 1.7 and 2.6 times the measured."}, "notes": ["BoltzTraP2 interpolated the bands from 4319 irreducible k-points. The sums over the Fermi surface are at 300 K, without spin–orbit coupling. The plasma frequency is Drude's, unscreened. All electrons are taken to have one mean free path λ, which isn't calculated. Correlations that make electrons heavier are left out."], "structure": {"cell": {"a": 7.328, "b": 12.711, "c": 7.332, "beta": 109.62}, "sites": [["La", "4i", 0.2607, 0, 0.7404], ["La", "8j", 0.2393, 0.3262, 0.7385], ["Sb", "2a", 0, 0, 0], ["S", "2d", 0, 0.5, 0.5], ["S", "4g", 0, 0.3325, 0], ["S", "4h", 0, 0.1607, 0.5]], "relaxed_in": "r²SCAN+rVV10", "starting_structure": "a calculated one from the Alexandria database"}, "values": {"plasma_frequency_eV": 3.56, "rms_fermi_velocity_1e5_m_per_s": 5.11, "resistivity_times_mean_free_path_1e-16_ohm_m2": 20.8, "lowest_plasma_frequency_eV": 3.29, "highest_plasma_frequency_eV": 3.74, "resistivity_times_mean_free_path_along_best_axis_1e-16_ohm_m2": 19.4, "resistivity_times_mean_free_path_along_worst_axis_1e-16_ohm_m2": 23.2}, "ground_state": {"method": "r²SCAN+rVV10", "program": "dft", "energy_above_hull_meV_per_atom": 34, "magnetic_order": "none"}, "notes_on_the_results": {"notes": ["The plasma frequency is 3.74 eV at 5° from the normal to the bc plane, 3.64 along b and 3.29 at 5° from c, with a root mean square of 3.56. On their own k-mesh, these sums have 0.50 states per eV and atom at the Fermi level.", "The resistivity times λ is 19.4 × 10⁻¹⁶ Ω m² at 4° from the normal to the bc plane, 20.2 along b and 23.2 at 4° from c, with a harmonic mean of 20.8."]}, "run_times": {"this_property": ["r²SCAN+rVV10 single point with band energies, 11 runs (12 atoms, 135 k-points): from 20 s (bands at 205 k-points) to 94 s (bands at 1,550 k-points) on 16 vCPUs (AMD EPYC), summing to 8.5 min.", "BoltzTraP2, band interpolation and Boltzmann transport, 4 runs (12 atoms, 6 bands): from 5 s (88 irreducible k-points) to 16 s (1,550 irreducible k-points) on 4 vCPUs (AMD EPYC), summing to 34 s.", "BoltzTraP2, band interpolation and Boltzmann transport (12 atoms, 6 bands, 4,319 irreducible k-points): 42 s on 32 vCPUs (AMD EPYC).", "Together these used 2.7 vCPU-hours."]}}